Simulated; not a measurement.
{"formula": "Sr3CoTi2O9", "space_group": "P-3m1", "property": "altermagnetism and spin splitting", "method": {"name": "r²SCAN+U (U = 2.3 eV on Co and 1.4 eV on Ti)", "program": "dft", "known_error": "Its classing of a given order agreed with a second analysis for all 137 antiferromagnets in our tests, so it is as sure as the calculated order and structure."}, "notes": ["These values belong to the calculated collinear order, which may well not be the real one, and another order would have others.", "The remaining notes are on the crystal's structure and ground state.", "In our tests on oxides, the gap in r²SCAN with a U missed measured ones by 0.5 eV on average, and was about as often too wide as too narrow.", "r²SCAN+U can choose the wrong magnetic order, or give one to a crystal that really has none."], "values": {"is_altermagnet": false, "largest_spin_moment_within_a_sphere_μB": 0.98}, "structure": {"cell": {"a": 5.451, "c": 6.68}, "sites": [["Sr", "1a", 0, 0, 0], ["Sr", "2d", "1/3", "2/3", 0.3374], ["Co", "1b", 0, 0, 0.5], ["Ti", "2d", "1/3", "2/3", 0.829], ["O", "3e", 0.5, 0, 0], ["O", "6i", 0.1631, 0.8369, 0.6624]], "relaxed_in": "r²SCAN+U (U = 2.3 eV on Co and 1.4 eV on Ti)", "starting_structure": "a calculated one from the Alexandria database"}, "ground_state": {"method": "r²SCAN+U", "program": "dft", "energy_above_hull_meV_per_atom": 24, "magnetic_order": "antiferromagnetic"}, "notes_on_the_results": {"notes": ["In the calculated order, spins are opposed in 2/3 of the Co–Co pairs at 5.45 Å and in all at 6.68 Å. The real crystal's pattern can be another.", "It isn't an altermagnet, since a translation takes one spin's atoms to the other's, which makes the two spins' bands the same at every k-point. None of the orders that were searched is one."]}}